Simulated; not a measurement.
{"formula": "Hf2Al3", "space_group": "Fdd2", "property": "surface energy and work function", "of": {"face": "(0 1 0)", "terminations": ["Al, with Hf at 0.73 Å beneath it as cut", "Hf, with Al at 0.85 Å beneath it as cut"]}, "method": {"name": "r²SCAN on a slab", "program": "dft", "known_error": "In our r²SCAN tests, work functions were 0.2 eV too low on average and up to 0.7 (37 faces of 16 crystals), and five elements' mean surface energies within 21% of measurement; compounds' are untested."}, "notes": ["The surface stress is rough: in our test on one face of a metal, it went from 0.8 to 1.9 N/m with the mesh and the thickness.", "The cut breaks 26.8 Hf–Al (2.83 to 3.16 Å), 7.7 Al–Al (2.63 to 2.67 Å) and 7.7 Hf–Hf (3.36 Å) bonds per nm², for the two new faces together.", "The slab's two sides differ, so its energy and stress are their means, and any pair of numbers is in the order of the terminations.", "The slab is bare and stoichiometric. A learned potential (PET-OMat) chose its cut and starting positions, from which r²SCAN relaxed it, with its middle held. A reconstruction may have been missed, and no other thickness was tried.", "The values leave out spin–orbit coupling."], "structure": {"cell": {"a": 9.491, "b": 13.766, "c": 5.496}, "sites": [["Hf", "16b", 0.0665, 0.1971, 0], ["Al", "8a", 0, 0, 0.1347], ["Al", "16b", 0.068, 0.1147, 0.5084]], "relaxed_in": "r²SCAN", "starting_structure": "a calculated one from the Materials Project", "slab": {"atoms": 20, "thickness_A": 13.8, "surface_cell": {"a": 5.5, "b": 5.48, "gamma": 120.1}}}, "values": {"mean_surface_energy_J_per_m2": 2.2, "work_function_eV": [4.41, 3.34], "mean_tensile_surface_stress_averaged_over_directions_N_per_m": 1.4, "outer_atoms_move_out_from_slab_middle_A": [{"Al": 0.02}, {"Hf": -0.29}]}, "ground_state": {"method": "r²SCAN", "program": "dft", "energy_above_hull_meV_per_atom": 20, "magnetic_order": "none"}, "notes_on_the_results": {"notes": ["Another cut of this face gives 2.14 J/m², as the mean of its two sides.", "Another cut of this face gives 2.2 J/m²."]}, "run_times": {"this_property": ["The learned potential PET-OMat, first guess at the structure, which DFT may not use (10 atoms): 9 s on 4 vCPUs (AMD EPYC).", "The learned potential PET-OMat, screening and relaxations of candidate slabs, 4 runs (at most 112 atoms): from 46 s (1 face) to 3.5 min (12 faces) on 16 vCPUs (Intel Xeon), summing to 6.6 min.", "r²SCAN relaxation in a fixed cell, 6 runs (cell with vacuum): from 55 s (20 atoms, 49 k-points, 5 steps) to 2.4 min (40 atoms, 28 k-points, 6 steps) on 16 vCPUs (AMD EPYC), summing to 11 min.", "r²SCAN single point, 11 runs: from 18 s (10 atoms, 10×10×10 k-mesh) to 2.1 min (30 atoms, 80 k-points, cell with vacuum) on 16 vCPUs (AMD EPYC), summing to 14 min.", "Together these used 8.3 vCPU-hours.", "These runs were for 6 cuts of its faces together."]}}